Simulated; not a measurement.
{"material": "anatase TiO₂ with 4 In for Ti and 2 O vacancies in 8 formula units, in the lowest arrangement found, stress-free", "wanted": "its permittivity, soft modes and gap, as a capacitor's dielectric", "series": ["anatase TiO₂ with 4 M for Ti and 2 O vacancies in 8 formula units, in the lowest arrangement found, stress-free: M changes", "anatase TiO₂ with n times 2 In for Ti and 1 O vacancy, in the lowest arrangement found, stress-free: the share changes", "anatase TiO₂ with 4 In for Ti in 8 formula units, made neutral, in the lowest arrangement found, stress-free: what makes it neutral changes"], "method": "Plane-wave PAW DFT in VASP 6.6.1 (a patched build, r10), at 0 K and without spin, in a neutral periodic cell, Ti₄In₄O₁₄. It has a cutoff of 600 eV, mostly the GW potentials, a correction for Pulay stress, and 8 k-points, moved a quarter of a step off Γ. The learned potential PET-MAD relaxed all 194 distinct arrangements of the added and missing atoms. It then searched for distortions from 222 shaken starts, and PBEsol relaxed its lowest minimum. The arrangements had two searches, of which the second and longer favoured symmetric ones, and replaced the first only if PBEsol put it 3 meV per formula unit lower. As the cell repeats, its added In atoms form endless rows of sites under 4 Å apart. Each functional relaxed the atoms and the lattice itself, and went on downhill wherever a vibration at Γ was unstable, alone or with a strain, whose stiffness was taken from the learned potential. So only distortions with this cell's period were tried. Force constants are by central differences: along all 63 directions in PBEsol, and along the soft and polar ones (16 in r²SCAN+rVV10 and 16 in the LDA) in the others, with PBEsol's between the rest. Optical permittivities and Born charges are by perturbation theory, which VASP doesn't have for meta-GGAs. So each permittivity that is labelled r²SCAN+rVV10 has that functional's structure and forces, but PBEsol's optical part and Born charges on that structure. For fields of 1 MV/cm, the atoms are relaxed at fixed strain under the field's forces on their zero-field Born charges, with the symmetry that the field leaves. Gaps are on a finer mesh through Γ. A hybrid's is for the r²SCAN+rVV10 structure, as PBEsol's gap there plus the hybrid's change from it on a coarse mesh. The dielectric-dependent hybrid is PBE0 with its share of exact exchange set to 1 over PBEsol's mean optical permittivity there.", "definitions": "Permittivities are relative and at fixed strain, for one domain with classical ions at 0 K, and have no part from moving walls, hopping defects or carriers. a, b and c are the conventional axes of the ideal anatase structure, as this cell deforms them. Where it shears them, values along a, b and c are along the three perpendicular directions that lie nearest to them. A mean is a third of the trace. A numerical range is for every force constant being 0.1 eV/Å² stiffer or softer, and a permittivity is given as over a value where a direction that carries a dipole is too flat to resolve. The permittivity between two fields is the change in electric displacement over the change in field, each applied to the relaxed cell. An axis's soft mode is the lowest transverse vibration that gives at least a tenth of the ions' permittivity along it, or else the one that gives most. Where several give about a tenth, a slight change in the forces can change which that is. A negative frequency is an imaginary one. A polar distortion is one that allows a polarisation which the ions on their ideal sites wouldn't, and may be only a dopant's off-centring. Shifts are from the nearest ideal sites, less the anions' mean shift. Their polarisation has no part from the electrons, and includes that of the atoms that move around a dopant or vacancy, which isn't ferroelectricity. Space groups hold within 0.012 Å, and coordinations are Hoppe's effective ones. A cell's framework is the bonds of the cations on Ti's sites, up to 1.3 times each one's mean length. The cell counts as its phase while it keeps most of the ideal framework's bonds, gains few others, and keeps roughly its shape, so it may be tilted, distorted, or rebuilt around a dopant.", "known_errors": ["Against measurements, where the first method is judged by marks that were set beforehand. In these checks alone, a cell with any polar distortion counts as having a 1/ε of 0, since none of the measured crystals is ferroelectric.", "1/ε of rutile, anatase, SnO₂ and GeO₂ at room temperature, in r²SCAN+rVV10, PBEsol and the LDA: 7 values are off by a mean 27%, 31% and 21%, or with signs −23%, −31% and −19% (mark 20%). That misses.", "1/ε of rutile, titanates and BaZrO₃ under 50 K, in r²SCAN+rVV10, PBEsol and the LDA: 6 values are off by a mean 32%, 49% and 31%, or with signs −27%, −49% and −2.7% (mark 20%). That misses.", "1/ε between undoped oxides or their axes, in r²SCAN+rVV10, PBEsol and the LDA: 20 changes are off by 23%, 24% and 26% of their mean size (mark 50%); the sign is right in 20, 20 and 20 of 20 (mark 80%). That passes. Scored again afterwards, with each polar cell's own permittivity: 20 changes are off by 24%, 26% and 26% of their mean size; the sign is right in 20, 19 and 20 of 20.", "1/ε with doping or alloying, in rutile, perovskites and MgO, where Al in rutile has only a sign, in r²SCAN+rVV10, PBEsol and the LDA: 7 changes are off by 132%, 122% and 136% of their mean size (mark 50%); the sign is right in 8, 5 and 7 of 10 (mark 80%). That misses. Scored again afterwards, with each polar cell's own permittivity: 7 changes are off by 62%, 72% and 63% of their mean size; the sign is right in 8, 6 and 7 of 10.", "SrTiO₃'s permittivity between ±1 MV/cm at room temperature, from a fit that is probably extrapolated, and which of two directions in rutile a field lowers more, in r²SCAN+rVV10, PBEsol and the LDA: 1 value is off by 39%, 54% and 17%, or with signs 39%, 54% and 17% (mark 30%); the sign is right in 1, 1 and 1 of 1 (mark 100%). That misses.", "Undoped oxides' soft modes at room temperature, in r²SCAN+rVV10, PBEsol and the LDA: 11 values are off by a mean 17%, 27% and 15%, or with signs −14%, −27% and −9% (mark 15%). That misses.", "Undoped oxides' lattice constants at room temperature, in r²SCAN+rVV10, PBEsol and the LDA: 12 values are off by a mean 0.2%, 0.3% and 1.2%, or with signs −0.2%, −0.3% and −1.2% (mark 0.5%). That passes.", "Undoped oxides' optical permittivity, which for the first method is PBEsol's on its structure, in r²SCAN+rVV10, PBEsol and the LDA: 7 values are off by a mean 15%, 16% and 15%, or with signs 15%, 16% and 15% (mark 10%). That misses.", "Undoped oxides' gaps, mostly optical ones, in HSE06, the dielectric-dependent hybrid, r²SCAN+rVV10, PBEsol and the LDA: 18 values are off by a mean 8%, 6%, 29%, 42% and 40%, or with signs −2.6%, 3.0%, −29%, −42% and −40% (mark 10%); 11 changes are off by 38%, 20%, 38%, 48% and 43% of their mean size (mark 50%); the sign is right in 10, 11, 10, 9 and 10 of 11 (mark 80%). That passes.", "A ferroelectric cell's permittivity is that of one frozen domain. So a dopant or strain that makes it more polar can lower it here, and yet raise it at room temperature, by bringing the Curie point nearer. No such permittivity has a check against measurements.", "A finer k-mesh moved a soft mode's force constant by up to 0.1 eV/Å² in rutile, anatase and SrTiO₃, which is about 3% of a permittivity of 100, and 30% of one of 1,000. Equivalent axes can differ by as much. Four cases were repeated whole on finer meshes, which moved their gaps by under 1%.", "In the first 63 repeats in Quantum ESPRESSO, with other potentials, PBEsol's 1/ε differed by a median 3%. Soft crystals differed more: KTaO₃'s permittivity was about 330 here and 2,500 there, and BaO's 109 and 75.", "A doped cell is one arrangement, and not an average over them. So the arrangement, and the cell's shape, can decide the sign of a change, and of a trend with the share.", "The learned potential slightly favours polar forms. Of the first 135 cells that were searched again from another seed, two ended lower, by 1 and 4 meV per formula unit. "], "doubts": ["Some of these results are doubtful; see the notes after them."], "static_permittivity_along_a_b_c": {"r²SCAN+rVV10": [11.1, 14.1, 15.8], "PBEsol": [11.6, 14.5, 16.0], "LDA": [11.2, 13.9, 15.3]}, "mean_static_permittivity": {"r²SCAN+rVV10": 13.7, "PBEsol": 14.0, "LDA": 13.5}, "principal_static_permittivities": {"r²SCAN+rVV10": [10.9, 11.5, 18.6], "PBEsol": [11.4, 11.8, 18.9], "LDA": [11.0, 11.6, 17.9]}, "optical_permittivity_along_a_b_c": {"PBEsol on the r²SCAN+rVV10 structure": [4.43, 4.59, 4.71], "PBEsol": [4.42, 4.61, 4.7], "LDA": [4.42, 4.6, 4.71]}, "along c (the most polarisable axis in PBEsol)": {"static_permittivity's_numerical_range": {"r²SCAN+rVV10": [15.5, 16.1], "PBEsol": [15.8, 16.3], "LDA": [15.1, 15.6]}, "permittivity_between_fields_of_±1_MV_per_cm": {"r²SCAN+rVV10": 15.8, "PBEsol": 16.0, "LDA": 15.3}, "polarisation_gained_in_each_field_uC_per_cm2": {"r²SCAN+rVV10": [1.31, 1.31], "PBEsol": [1.33, 1.33], "LDA": [1.27, 1.27]}, "energy_stored_in_each_field_J_per_cm3": {"r²SCAN+rVV10": [0.65, 0.65], "PBEsol": [0.67, 0.67], "LDA": [0.63, 0.63]}}, "soft_mode_along_a_b_c_per_cm": {"r²SCAN+rVV10": [139, 245, 139], "PBEsol": [140, 240, 142], "LDA": [139, 244, 258]}, "its_share_of_the_ions'_permittivity": {"r²SCAN+rVV10": [0.22, 0.34, 0.17], "PBEsol": [0.16, 0.35, 0.14], "LDA": [0.16, 0.19, 0.17]}, "the_cell's_lowest_and_highest_optical_vibration_per_cm": {"PBEsol": [56, 933]}, "gap_eV": {"r²SCAN+rVV10": 3.8, "PBEsol": 3.22, "LDA": 3.32, "HSE06": 4.92, "dielectric-dependent hybrid": 5.37}, "dielectric-dependent_hybrid's_share_of_exact_exchange": 0.219, "space_group": {"r²SCAN+rVV10": "C2/m", "PBEsol": "C2/m", "LDA": "C2/m"}, "a_b_c_A": {"r²SCAN+rVV10": [3.592, 4.001, 10.727], "PBEsol": [3.603, 4.011, 10.715], "LDA": [3.571, 3.971, 10.623]}, "angles_deg": {"r²SCAN+rVV10": [76.1, 88.6, 86.1], "PBEsol": [76.4, 88.9, 86.1], "LDA": [76.4, 88.7, 86.2]}, "volume_per_formula_unit_A3": {"r²SCAN+rVV10": 37.34, "PBEsol": 37.54, "LDA": 36.51}, "mean_polar_shift_of_Ti_along_a_b_c_A": {"r²SCAN+rVV10": [0.0, 0.0, 0.0], "PBEsol": [0.0, 0.0, 0.0], "LDA": [0.0, 0.0, 0.0]}, "what_explains_them_in_r²SCAN+rVV10": {"by_element": {"Ti": {"mean_bond_A": 1.835, "shortest_bond_A": 1.794, "coordination": 4.1, "largest_shift_A": 0.26, "mean_PBEsol_born_charge_along_a_b_c_e": [4.27, 4.71, 5.16]}, "In": {"mean_bond_A": 2.17, "shortest_bond_A": 2.11, "coordination": 5.9, "largest_shift_A": 1.0, "mean_PBEsol_born_charge_along_a_b_c_e": [3.64, 3.7, 3.55]}, "O": {"largest_shift_A": 1.24, "mean_PBEsol_born_charge_along_a_b_c_e": [-2.26, -2.4, -2.49]}}, "framework's_bonds": {"ideal": 42, "lost": 2, "new": 4}, "cations_on_the_sites_beside_each_anion_vacancy": ["In Ti Ti", "In Ti Ti"], "valence_edge": {"over_the_mean_potential_at_the_oxygen_cores_eV": 121.94, "elements'_shares": {"O": 0.91, "In": 0.06}}, "conduction_edge": {"over_the_mean_potential_at_the_oxygen_cores_eV": 125.74, "elements'_shares": {"In": 0.43, "Ti": 0.3, "O": 0.27}}}, "changes": {"from": "anatase TiO₂, stress-free", "1000 over the mean static permittivity": {"r²SCAN+rVV10": 52.2, "PBEsol": 51.9, "LDA": 51.8, "methods_agree_on_the_sign": "yes"}, "the permittivity between fields of ±1 MV/cm along the most polarisable axis": {"r²SCAN+rVV10": -41.5, "PBEsol": -46.6, "LDA": -37.8, "methods_agree_on_the_sign": "yes"}, "the gap, in eV": {"r²SCAN+rVV10": 1.25, "PBEsol": 1.08, "LDA": 1.21, "HSE06": 1.23, "dielectric-dependent hybrid": 1.87, "methods_agree_on_the_sign": "yes"}}, "r²SCAN+rVV10_structure": {"cell_A": [[3.716, 4.094, 0.539], [3.463, -3.841, -0.456], [-0.103, -1.251, -10.654]], "fractional_positions": {"Ti": "0.9884 0.4857 0.4927; 0.2389 0.2870 0.2422; 0.7389 0.2870 0.7422; 0.4884 0.4857 0.9927", "In": "0.5802 0.8864 0.5230; 0.0802 0.8864 0.0230; 0.1471 0.8864 0.7119; 0.6471 0.8864 0.2119", "O": "0.1136 0.3864 0.3675; 0.8282 0.6142 0.6529; 0.9864 0.0945 0.8363; 0.3991 0.1585 0.0820; 0.4864 0.0945 0.3363; 0.4740 0.0945 0.6655; 0.9740 0.0945 0.1655; 0.2533 0.6782 0.5694; 0.2408 0.6782 0.8986; 0.6136 0.3864 0.8675; 0.8991 0.1585 0.5820; 0.7533 0.6782 0.0694; 0.7408 0.6782 0.3986; 0.3282 0.6142 0.1529"}}, "notes_on_the_results": {"doubts": ["The anatase cell is partly rebuilt, since its framework has 4 bonds that the ideal phase lacks."]}, "run_times": ["a search with the learned potential PET-MAD (22 atoms): 524 s on 16 vCPUs (Intel Xeon).", "a search with the learned potential PET-MAD (22 atoms): 406 s on 32 vCPUs (AMD EPYC).", "PBEsol relaxation in VASP, 2 runs (22 atoms): 160 to 241 s each on 16 vCPUs (AMD EPYC).", "PBEsol forces on displaced atoms in VASP, 2 runs (22 atoms): 938 to 1,301 s each on 16 vCPUs (AMD EPYC, Intel Xeon).", "r²SCAN+rVV10 relaxation in VASP (22 atoms): 777 s on 16 vCPUs (Intel Xeon).", "PBEsol permittivity and Born charges by perturbation theory in VASP, 2 runs (22 atoms): 824 to 1,142 s each on 16 vCPUs (AMD EPYC, Intel Xeon).", "r²SCAN+rVV10 forces on displaced atoms in VASP, 3 runs (22 atoms): 565 to 1,220 s each on 16 vCPUs (AMD EPYC).", "r²SCAN+rVV10 relaxation under constant forces in VASP (22 atoms): 643 s on 16 vCPUs (AMD EPYC).", "r²SCAN+rVV10 levels on a fine mesh in VASP (22 atoms): 638 s on 16 vCPUs (AMD EPYC).", "PBEsol relaxation under constant forces in VASP (22 atoms): 136 s on 16 vCPUs (AMD EPYC).", "PBEsol levels on a fine mesh in VASP, 2 runs (22 atoms): 270 to 278 s each on 16 vCPUs (AMD EPYC).", "LDA relaxation in VASP (22 atoms): 177 s on 16 vCPUs (Intel Xeon).", "LDA forces on displaced atoms in VASP, 2 runs (22 atoms): 129 to 778 s each on 16 vCPUs (AMD EPYC, Intel Xeon).", "LDA permittivity and Born charges by perturbation theory in VASP (22 atoms): 745 s on 16 vCPUs (AMD EPYC).", "LDA relaxation under constant forces in VASP (22 atoms): 102 s on 16 vCPUs (AMD EPYC).", "LDA levels on a fine mesh in VASP (22 atoms): 202 s on 16 vCPUs (Intel Xeon).", "HSE06 single point in VASP (22 atoms): 791 s on 32 vCPUs (AMD EPYC).", "dielectric-dependent hybrid single point in VASP (22 atoms): 527 s on 32 vCPUs (AMD EPYC).", "a relaxation with the learned potential PET-MAD (22 atoms): 44 s on 8 vCPUs (AMD EPYC)."]}